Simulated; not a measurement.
{"formula": "Cu2MnSbS4", "space_group": "I-42m", "property": "phonon spectrum", "method": {"name": "harmonic phonons by finite displacements in r²SCAN", "program": "Our DFT code for the forces and phonopy 4.13 for the interpolation, with our own scripts for the force constants and sums", "known_error": "In our tests of r²SCAN, 11 of 136 crystals with a measured structure had an imaginary mode, and in 7 crystals whose lowest mode was at 20i to 73i cm⁻¹, VASP's lay within 9 cm⁻¹ of it."}, "notes": ["The force constants are from frozen waves at 4 distinct wavevectors, on a superlattice that is at least 11 Å across. The softest waves were calculated again with more k-points.", "The electrons are smeared by 0.15 eV, which weakens any anomaly that comes from the Fermi surface.", "The zone's boundary is listed only where a wave doubles the cell.", "The k-points can move a metal's low modes far: in our tests a denser mesh raised one by half in one metal, and made a large imaginary one real in another.", "The dispersion's lines are in the reciprocal axes of the conventional cell, and run from Γ up to the wave that doubles the primitive cell. A point with * is interpolated, which is least sure for the lowest branches, and can make a real mode imaginary.", "A negative frequency is an imaginary one.", "Wavevectors q are in the reciprocal axes of the conventional cell.", "The values leave out spin–orbit coupling.", "The remaining notes are on the crystal's structure and ground state.", "Without a U, r²SCAN can turn an insulating sulfide or selenide with moments into a metal, as r²SCAN did GaV₄S₈ in our tests, though most such metals had no gap in HSE06 either.", "r²SCAN can give a metal moments that are too large, or that the real one lacks, and can choose the wrong order."], "caution": "Some of these results are doubtful; see the notes after them.", "values": {"has_imaginary_modes": true, "most_imaginary_frequency_cm-1": -25, "most_imaginary_at": "q = (0, 0, 1)", "highest_frequency_cm-1": 313, "optical_frequencies_at_gamma_cm-1": [64, 64, 74, 79, 94, 94, 145, 155, 155, 221, 221, 231, 233, 233, 238, 268, 270, 272, 280, 299, 299], "frequencies_at_zone_boundary_cm-1": {"q = (0, 0, 1)": [-25, -25, 33, 66, 67, 67, 88, 88, 109, 129, 158, 158, 204, 204, 207, 220, 256, 260, 260, 272, 285, 296, 296, 313], "q = (1/2, 0, 1/2)": [-20, 47, 56, 72, 74, 78, 84, 94, 116, 138, 141, 147, 206, 213, 227, 231, 244, 257, 258, 264, 274, 297, 301, 304], "q = (1/2, 1/2, 0)": [35, 36, 49, 56, 57, 66, 70, 92, 118, 135, 147, 151, 204, 216, 219, 236, 238, 242, 260, 277, 280, 290, 301, 308]}, "dispersion_cm-1": {"(ζ, 0, 0)": {"ζ = 0": [0, 0, 0, 64, 64, 74, 79, 94, 94, 145, 155, 155, 221, 221, 231, 233, 233, 238, 268, 270, 272, 280, 299, 299], "ζ = 1/4*": [-7, 22, 62, 65, 70, 75, 79, 91, 93, 144, 148, 151, 213, 222, 231, 231, 243, 248, 264, 267, 273, 279, 299, 303], "ζ = 1/2*": [-24, 48, 61, 69, 73, 81, 87, 90, 115, 137, 140, 148, 208, 217, 223, 226, 249, 251, 263, 267, 274, 294, 301, 306], "ζ = 3/4*": [14, 40, 45, 65, 66, 73, 84, 89, 117, 129, 153, 154, 203, 206, 214, 222, 251, 253, 263, 275, 280, 297, 301, 309], "ζ = 1": [-25, -25, 33, 66, 67, 67, 88, 88, 109, 129, 158, 158, 204, 204, 207, 220, 256, 260, 260, 272, 285, 296, 296, 313]}, "(ζ, ζ, 0)": {"ζ = 0": [0, 0, 0, 64, 64, 74, 79, 94, 94, 145, 155, 155, 221, 221, 231, 233, 233, 238, 268, 270, 272, 280, 299, 299], "ζ = 1/24*": [-5, 7, 16, 64, 65, 73, 78, 94, 94, 145, 155, 155, 220, 221, 230, 234, 234, 239, 268, 270, 271, 279, 299, 299], "ζ = 1/8*": [16, 21, 40, 63, 68, 72, 79, 92, 94, 145, 152, 152, 216, 220, 230, 235, 236, 246, 265, 269, 274, 276, 300, 301], "ζ = 1/4*": [36, 36, 45, 62, 70, 81, 85, 88, 91, 145, 146, 147, 211, 219, 227, 239, 239, 254, 259, 266, 272, 285, 301, 303], "ζ = 3/8*": [36, 45, 47, 59, 65, 67, 71, 93, 111, 138, 146, 149, 205, 219, 221, 239, 240, 243, 262, 272, 277, 291, 301, 306], "ζ = 1/2": [35, 36, 49, 56, 57, 66, 70, 92, 118, 135, 147, 151, 204, 216, 219, 236, 238, 242, 260, 277, 280, 290, 301, 308]}, "(0, 0, ζ)": {"ζ = 0": [0, 0, 0, 64, 64, 74, 79, 94, 94, 145, 155, 155, 221, 221, 231, 233, 233, 238, 268, 270, 272, 280, 299, 299], "ζ = 1/4*": [-4, -4, 33, 63, 63, 72, 75, 93, 93, 144, 156, 156, 216, 216, 222, 240, 240, 242, 262, 264, 276, 290, 298, 298], "ζ = 1/2*": [-13, -13, 54, 64, 64, 70, 73, 91, 91, 142, 157, 157, 209, 209, 214, 235, 250, 250, 260, 264, 281, 297, 297, 302], "ζ = 3/4*": [-22, -22, 42, 66, 66, 67, 89, 89, 95, 136, 158, 158, 205, 205, 209, 225, 257, 257, 257, 270, 284, 296, 296, 310], "ζ = 1": [-25, -25, 33, 66, 67, 67, 88, 88, 109, 129, 158, 158, 204, 204, 207, 220, 256, 260, 260, 272, 285, 296, 296, 313]}}, "density_of_states": {"bin_width_cm-1": 20, "percent_of_modes": [1, 3, 6, 14, 8, 3, 3, 10, 0, 0, 9, 8, 10, 10, 7, 6], "percent_imaginary": 1.9}, "mean_frequency_cm-1": null, "zero_point_energy_meV_per_atom": null, "vibrational_entropy_J_per_K_mol_atoms": null, "isochoric_heat_capacity_J_per_K_mol_atoms": null}, "structure": {"cell": {"a": 5.542, "c": 10.817}, "sites": [["Cu", "4d", 0, 0.5, 0.25], ["Mn", "2a", 0, 0, 0], ["Sb", "2b", 0, 0, 0.5], ["S", "8i", 0.2349, 0.2349, 0.1385]], "relaxed_in": "r²SCAN", "starting_structure": "a calculated one from the Alexandria database"}, "ground_state": {"method": "r²SCAN", "program": "our DFT code", "energy_above_hull_meV_per_atom": 94, "magnetic_order": "ferromagnetic"}, "notes_on_the_results": {"notes": ["There are imaginary modes at 2 of the 4 wavevectors that were calculated. The lowest calculated mode is 25i cm⁻¹ at the zone-boundary point q = (0, 0, 1). It has 44% of its kinetic energy on Cu, 40% on S and 15% on Sb, and moves the atoms mostly perpendicular to c. So in r²SCAN the crystal would distort at 0 K, but that functional can invent such a mode in a magnetic metal. In our test it gave a stable ferromagnet (hcp Co) a mode of about 250i cm⁻¹ in two codes, where PBEsol has a real one at 266 cm⁻¹.", "The sums over the modes don't count as values, since they need every mode to be real. With every imaginary mode, which is 1.9% of all, taken as a real one of the same size, the sums over the zone give a mean frequency of 171 cm⁻¹, a zero-point energy of 31.8 meV per atom, and at 298 K an entropy of 36.4 and a heat capacity of 23.2 J/(K·mol of atoms). The lowest gap in the spectrum runs from 122 to 128 cm⁻¹.", "It's calculated as a metal, without LO–TO splitting, so if the real crystal has a gap, the top of each band of modes may be too low.", "The forces are those of its calculated ferromagnetic order at 0 K."]}, "run_times": {"this_property": ["Our DFT code, r²SCAN single point (8 atoms, 600 k-points, spin-polarised): 2.0 min on 4 vCPUs (Intel Xeon).", "Our DFT code, r²SCAN single point, 59 runs (spin-polarised): from 47 s (8 atoms, 600 k-points) to 11 min (16 atoms, 800 k-points) on 16 vCPUs, summing to 4.2 h.", "phonopy, phonon spectrum and thermal properties from given force constants (8 atoms): 2 s on 4 vCPUs (AMD EPYC).", "phonopy, phonon density of states from given force constants (8 atoms): 2 s on 4 vCPUs (AMD EPYC).", "phonopy, phonon dispersion from given force constants (8 atoms): 1 s on 4 vCPUs (AMD EPYC).", "Together these used 68 vCPU-hours."]}}